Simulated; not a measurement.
{"formula": "GdAgS2", "space_group": "P4_12_12", "property": "magnetic ground state among collinear orders", "method": {"name": "r²SCAN", "program": "dft", "known_error": "On compounds whose moments are Gd's in our tests, it told rightly whether a magnet has a net moment or is an antiferromagnet in 74 of 88, and gave a net moment to 14 of the 68 antiferromagnets. Its competing phases and elements may have used any of our builds. Put on one zero, their energies agreed within 0.13 meV per atom in nine of ten, but about one magnetic run in fifty ended in another state."}, "notes": ["The moments are spins alone, and a site's is that within a sphere whose radius is about 0.4 of its atom's shortest bond.", "The gap in r²SCAN is typically 20 to 30% too narrow, by our tests."], "caution": "Some of these results are doubtful; see the notes after them.", "structure": {"cell": {"a": 7.705, "c": 12.563}, "sites": [["Ag", "8b", 0.0188, 0.2615, 0.1891], ["Gd", "8b", 0.0012, 0.2502, 0.6275], ["S", "8b", 0.0227, 0.2275, 0.8489], ["S", "8b", 0.0287, 0.2782, 0.4065]], "relaxed_in": "r²SCAN", "starting_structure": "a measured one from the Crystallography Open Database"}, "values": {"magnetic_order": "antiferromagnetic", "kind_of_order_is_decided_in_this_method": true, "net_moment_μB_per_formula_unit": 0.0, "site_moments_μB": {"Gd": [6.96, -6.96]}, "list_of_orders": [{"order": "the ground state's order (spins opposed in none of the Gd–Gd pairs at 4.12 Å, all at 4.16 Å, none at 4.20 Å, all at 5.44 Å, all at 5.46 Å and all at 7.32 Å)", "energy_meV_per_magnetic_atom": -4.6}, {"order": "spins opposed in half of the Gd–Gd pairs at 4.12 Å, half at 4.16 Å, half at 4.20 Å, all at 5.44 Å, all at 5.46 Å and half at 7.32 Å", "energy_meV_per_magnetic_atom": -4.5}, {"order": "spins opposed in half of the Gd–Gd pairs at 4.12 Å, half at 4.16 Å, half at 4.20 Å, all at 5.44 Å, all at 5.46 Å and none at 7.32 Å", "energy_meV_per_magnetic_atom": -4.5}, {"order": "spins opposed in all of the Gd–Gd pairs at 4.12 Å, none at 4.16 Å, all at 4.20 Å, all at 5.44 Å, all at 5.46 Å and all at 7.32 Å", "energy_meV_per_magnetic_atom": -4.4}, {"order": "parallel spins", "energy_meV_per_magnetic_atom": 0}]}, "ground_state": {"method": "r²SCAN", "program": "dft", "energy_above_hull_meV_per_atom": 0}, "notes_on_the_results": {"notes": ["By their coarse meshes of k-points, the list's energies can be several meV off.", "The crystal's relaxation began in space group P2_1 with 32 atoms in the primitive cell, and ended within 0.03 Å of the higher symmetry of space group P4_12_12.", "Only estimates put some other structures of this formula higher, so one may still be lower. They rest on stored DFT results in the DFT code's r²SCAN+rVV10, shifted by a fit to the scale of the DFT code's r²SCAN. Only the shift depends on structures that a learned potential relaxed.", "Spins are parallel out to 4.12 Å, and opposed in all of the Gd–Gd pairs at 4.16 Å and in none at 4.20 Å. The pairs that S bridges at over 140° are Gd–S–Gd at 5.44 Å (159°) and 5.46 Å (163°), all opposed.", "This is the lowest state found from 31 collinear starts. The list's distances and energies, per Gd, are from rougher runs with fewer k-points, on the structure relaxed from parallel spins. With the two compared states relaxed and with the full k-points, this state lies 4.6 meV per Gd below parallel spins. The list leaves out further states, from −3.9 up."]}}